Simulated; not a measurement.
{"fragment": "BCl3", "formula": "BCl3", "face": "Rh(211)", "about": "Part of a network of reactions for the thermal atomic layer deposition of Rh on itself. The slab was cut from the crystal at rev-vdW-DF2's lattice (a = 3.811 Å), and is 8.4 Å thick, with its lowest 50% of atoms held. It has (111) terraces three atoms wide, between (100) steps. In rev-vdW-DF2's tests of this slab with Cl, CO and an adatom, a finer k-mesh than the energies' moved an energy of adsorption by up to 0.02 eV (1.3%), a wider cell (where the site was the same) by 0.006 eV (0.4%), and more held layers by 0.03 eV (1.7%), where the percentages are of those energies' mean size. The clean slab has no moment in rev-vdW-DF2, but r²SCAN+rVV10 has a magnetic state that is 2 meV an atom lower, which isn't used.", "method": "Plane-wave PAW DFT. rev-vdW-DF2 made the structures and vibrations, from starts that learned potentials proposed, and r²SCAN+rVV10, optB88-vdW and RPBE are single points on those structures. optB88-vdW is close kin to rev-vdW-DF2, so their agreement shows little, and RPBE has no dispersion, so it binds large fragments too weakly. A star marks what is adsorbed. Each fragment is alone in its cell on a clean face, where a film that grows is crowded and rough. Energies are electronic, with no zero-point energy unless they say so. The slab is Rh72, with its lowest 36 atoms held, in a cell of 1.07 nm² by 25 Å, with a dipole correction. Its k-mesh is 2×2 shifted for structures and 3×3 for energies, which are extrapolated from a Gaussian smearing of 0.2 eV. Each energy had a search for lower electronic states. rev-vdW-DF2's also tested for a magnet, and the other methods have spin only where it found one. Free molecules and solids were relaxed in rev-vdW-DF2 too, in cells and meshes of their own, and each method has one cutoff for them and the slab. Atoms count as bonded within 1.22 times the sum of their covalent radii plus 0.1 Å, and hollows of different stacking aren't told apart. Wavenumbers are with the slab held still, so by the reduced mass the stretch of a bond to one of its atoms is too low, by up to about half where that atom is much the lighter.", "search": "The learned potential PET-MAD relaxed 112 starts, which were made by docking it at random sites. It then tried 64 changes to the lowest. Another learned potential relaxed 144 more starts. DFT relaxed 5 of the proposed structures.", "known_errors": ["Against 9 binding energies of H, O and small molecules on Ru, Rh and Ir, derived from measurements, the mean absolute error was 0.33 eV (29% of the mean size) in rev-vdW-DF2, 0.49 (43%) in r²SCAN+rVV10, 0.33 (29%) in optB88-vdW and 0.29 (25%) in RPBE. In rev-vdW-DF2, all of them were too strong. RPBE's error is mostly that of NH₃ and two alkanes, which it binds too weakly or not at all. In rev-vdW-DF2, 7 differences between them of over 0.2 eV (0.61 on average) were 25% off, and 100% had the right sign. So rev-vdW-DF2 missed our pass mark (0.2 eV and 25%, with differences under 50% off and 85% right in sign). Trends between faces are barely tested. No measured case had a halogen, a precursor or a large ligand, or was on Mo or a compound.", "A random 75 early fragments were searched again, about three times as hard and from another seed. In rev-vdW-DF2 that found a state over 0.1 eV lower (3% of a mean formation energy) in 6 of them, by at most 0.8 eV. The larger ones among them had had about 50 to 65 starts on PET-MAD, where later ones have 112."], "first_starts_that_became_something_else_on_PET-MAD": {"BCl2* + Cl*": 21, "BCl* + 2 Cl*": 4}, "adsorption_energy_eV": {"reaction": "BCl3(g) → BCl3*", "rev-vdW-DF2": -1.79, "r²SCAN+rVV10": -2.16, "optB88-vdW": -1.73, "RPBE": -0.64, "range": "1.52 eV, 96% of their mean size (0.43 eV without RPBE)", "signs": "agree"}, "formation_energy_eV": {"reaction": "3 HCl(g) + BH3(g) → BCl3* + 3 H2(g)", "rev-vdW-DF2": -4.2, "r²SCAN+rVV10": -4.57, "optB88-vdW": -4.16, "RPBE": -2.77, "range": "1.80 eV, 46% of their mean size (0.41 eV without RPBE)", "signs": "agree"}, "desorption": {"about": "Whole, by detailed balance with an ideal gas, assuming that every collision sticks with no barrier, on 15 sites a nm². It may react sooner. The adsorbate's atoms vibrate harmonically on a rigid slab, with imaginary modes and those under 50 cm⁻¹ raised to that, which understates the entropy of what is loosely bound.", "°C": [200, 300, 400], "rev-vdW-DF2_zero_point_change_on_adsorbing_eV": -0.01, "free_energy_of_adsorption_at_10_Pa_eV": {"rev-vdW-DF2": [-0.57, -0.33, -0.09], "r²SCAN+rVV10": [-0.94, -0.7, -0.46], "optB88-vdW": [-0.52, -0.27, -0.03], "RPBE": [0.58, 0.83, 1.07]}, "log10_rate_constant_per_s": {"rev-vdW-DF2": [-2.2, 1.0, 3.2], "r²SCAN+rVV10": [-6.1, -2.3, 0.4], "optB88-vdW": [-1.6, 1.4, 3.6], "RPBE": [10.1, 11.1, 11.8], "range": [16.2, 13.4, 11.4], "range_without_RPBE": [4.5, 3.7, 3.2]}}, "in_rev-vdW-DF2": {"bonded": "Cl to 1 Rh (×3); B to 2 Rh", "bonds_to_the_slab_Å": {"Cl1–Rh(s)": [2.52], "B2–Rh(s)": [2.23, 2.23], "Cl3–Rh(s)": [2.42], "Cl4–Rh(s)": [2.42]}, "own_bonds_Å": {"Cl1–B2": 1.86, "B2–Cl3": 1.9, "B2–Cl4": 1.9}, "bader_charge_e": -0.32, "bader_charges_e": {"Cl1": -0.57, "B2": 1.32, "Cl3": -0.53, "Cl4": -0.53}, "work_function_eV": {"clean": 5.15, "with_it": 5.1}, "d_band_centre_of_the_bonded_atoms_when_clean_eV": -1.68, "largest_move_of_a_slab_atom_Å": 0.1, "wavenumbers_cm-1": "42 54 55 153 170 189 208 211 325 426 560 620", "poses_and_their_eV_above_it_on_the_structures_mesh": [["Cl to 1 Rh (×3); B to 2 Rh", 0.0], ["Cl to 1 Rh (×3); B to 2 Rh", 0.11], ["Cl to 1 Rh (×3); B to 1 Rh", 0.2]], "structure_Å": "Cl1 0.00 0.00 1.83; B2 1.18 1.44 1.69; Cl3 2.86 1.06 2.49; Cl4 0.48 3.01 2.49; Rh(s) 0.17 0.22 -0.67; Rh(s) 0.53 2.83 0.07; Rh(s) 2.66 1.08 0.08"}, "run_times": ["a search for a fragment's poses with the learned potential PET-MAD (76 atoms): 598 s on 16 vCPUs (Intel Xeon).", "relaxations with a learned potential, and not DFT (76 atoms): 24 s on one shared H100.", "rev-vdW-DF2 relaxation of a slab, 6 runs (72 to 76 atoms): 34 to 287 s each on 16 vCPUs (AMD EPYC, Intel Xeon).", "rev-vdW-DF2 single point on a slab, with a search for lower electronic states, 3 runs (72 to 76 atoms): 25 to 802 s each on 16 vCPUs (AMD EPYC).", "r²SCAN+rVV10 single point on a slab, with a search for lower electronic states, 2 runs (72 to 76 atoms): 122 to 405 s each on 16 vCPUs (AMD EPYC, Intel Xeon).", "optB88-vdW single point on a slab, with a search for lower electronic states, 2 runs (72 to 76 atoms): 38 to 137 s each on 16 vCPUs (AMD EPYC, Intel Xeon).", "RPBE single point on a slab, with a search for lower electronic states, 2 runs (72 to 76 atoms): 29 to 80 s each on 16 vCPUs (AMD EPYC, Intel Xeon).", "rev-vdW-DF2 force constants of an adsorbate by finite differences in the DFT code (76 atoms): 351 s on 16 vCPUs (AMD EPYC)."]}